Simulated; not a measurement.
{"formula": "Ti3CuO", "space_group": "Cmcm", "property": "surface energy and work function", "of": {"face": "(0 1 0)", "termination": "half a plane of O, with Ti at 0.50 Å beneath it as cut"}, "method": {"name": "r²SCAN on a slab", "program": "dft", "known_error": "In our r²SCAN tests, work functions were 0.2 eV too low on average and up to 0.7 (37 faces of 16 crystals), and five elements' mean surface energies within 21% of measurement; compounds' are untested."}, "notes": ["The surface stress is rough: in our test on one face of a metal, it went from 0.8 to 1.9 N/m with the mesh and the thickness.", "The cut leaves half of one plane on each side, and a face that ends in a whole plane can have very different values.", "The cut breaks 39.9 Ti–Ti (2.80 to 2.90 Å), 23.9 Ti–O (2.08 to 2.10 Å) and 8.0 Ti–Cu (3.12 Å) bonds per nm², for the two new faces together.", "The slab is bare and stoichiometric. A learned potential (PET-OMat) chose its cut and starting positions, from which r²SCAN relaxed it. A reconstruction may have been missed, and no other thickness was tried.", "The remaining notes are on the crystal's structure and ground state.", "r²SCAN binds monovalent Cu in oxides too weakly against divalent Cu and the metal, by about 0.1 eV for each Cu atom in our test against measurement. So it makes Cu₂O unstable against CuO and Cu, though the real one is stable."], "values": {"surface_energy_J_per_m2": 2.03, "work_function_eV": 3.8, "tensile_surface_stress_averaged_over_directions_N_per_m": 1.0, "outer_atoms_move_out_from_slab_middle_A": {"O": -0.18}}, "structure": {"cell": {"a": 3.067, "b": 10.353, "c": 8.171}, "sites": [["Ti", "4c", 0, 0.0478, 0.25], ["Ti", "8f", 0, 0.3702, 0.0493], ["Cu", "4c", 0, 0.7468, 0.25], ["O", "4a", 0, 0, 0]], "relaxed_in": "r²SCAN", "starting_structure": "a calculated one, made by putting other elements into a structure from the Materials Project or the Crystallography Open Database and relaxing it with the learned potential PET-OMat", "slab": {"atoms": 60, "thickness_A": 15.5, "surface_cell": {"a": 6.13, "b": 8.17, "gamma": 90.0}}}, "ground_state": {"method": "r²SCAN", "program": "dft", "energy_above_hull_meV_per_atom": 27, "magnetic_order": "none"}, "notes_on_the_results": {"notes": ["Another cut of this face gives 2.35 J/m², as the mean of its two sides."]}, "run_times": {"this_property": ["The learned potential PET-OMat, first guess at the structure, which DFT may not use (10 atoms): 13 s on 4 vCPUs (Intel Xeon).", "The learned potential PET-OMat, screening and relaxations of candidate slabs, 3 runs (at most 112 atoms): from 41 s (1 face) to 4.4 min (14 faces) on 16 vCPUs (AMD EPYC), summing to 6.6 min.", "r²SCAN relaxation in a fixed cell, 3 runs (cell with vacuum): from 58 s (30 atoms, 60 k-points, 5 steps) to 74 s (50 atoms, 30 k-points, 6 steps) on 16 vCPUs, summing to 3.4 min.", "r²SCAN relaxation in a fixed cell (20 atoms, 84 k-points, cell with vacuum, 5 steps): 5 s on one H100 GPU.", "r²SCAN single point, 4 runs: from 93 s (10 atoms, 1,584 k-points) to 8.8 min (20 atoms, 198 k-points, cell with vacuum) on 4 vCPUs (Intel Xeon), summing to 15 min.", "r²SCAN single point, 4 runs: from 29 s (10 atoms, 1,638 k-points) to 94 s (60 atoms, 63 k-points, cell with vacuum) on 16 vCPUs (AMD EPYC), summing to 3.4 min.", "Together these used 4.6 vCPU-hours and 5 s of an H100.", "These runs were for 4 cuts of its faces together."]}}